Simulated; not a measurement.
{"fragment": "AlH(CH3)", "formula": "AlCH4", "covered_by": "PF3*, 3 in the cell, or 3.0 a nm²", "face": "RhAl(110)", "about": "Part of a network of reactions for the thermal atomic layer deposition of RhAl on itself. The slab was cut from the crystal at rev-vdW-DF2's lattice (a = 2.990 Å), and is 6.4 Å thick, with its lowest 50% of atoms held and Al and Rh outermost. In rev-vdW-DF2 it had the lowest surface energy of 8 endings of 5 low-index faces that aren't polar, each in its smallest cell, at chemical potentials midway between those of the film's equilibria with its two neighbouring solids. In rev-vdW-DF2's tests of this slab with Cl, CO and an adatom, a finer k-mesh than the energies' moved an energy of adsorption by up to 0.04 eV (2.3%), a wider cell (where the site was the same) by 0.009 eV (0.5%), and more held layers by 0.06 eV (3.7%), where the percentages are of those energies' mean size.", "method": "Plane-wave PAW DFT in our DFT code. rev-vdW-DF2 made the structures and vibrations, from starts that learned potentials proposed, and r²SCAN+rVV10, optB88-vdW and RPBE are single points on those structures. optB88-vdW is close kin to rev-vdW-DF2, so their agreement shows little. RPBE has no dispersion, so it binds large fragments too weakly, to the slab and to each other. A star marks what is adsorbed. Energies are electronic, with no zero-point energy unless they say so. PET-MAD ran with D3 dispersion. The slab is Al32Rh32, with its lowest 32 atoms held, in a cell of 1.01 nm² by 25 Å, with a dipole correction. Its k-mesh is 2×2 shifted for structures and 3×3 for energies, which are extrapolated from a Gaussian smearing of 0.2 eV. Each energy had a search for lower electronic states. rev-vdW-DF2's also tested for a magnet, and the other methods have spin only where it found one. In a bond or a structure the slab's atoms are marked (s) and the layer's (l), and z is from the slab's highest atom under the layer alone. Atoms count as bonded within 1.22 times the sum of their covalent radii plus 0.1 Å, and hollows of different stacking aren't told apart. Wavenumbers are with the slab held still, so by the reduced mass the stretch of a bond to one of its atoms is too low, by up to about half where that atom is much the lighter. The layer is held still too, so the stretch of a heavy atom's bond to one of its light atoms can be several times too low. The layer's copies are spectators, and whatever the equation names is added to them. Every structure has that same count, which stay whole on the slab but are arranged anew, and its energy is taken against the layer alone, as its own search arranged it, which needn't be the lowest way. What is added can squeeze the spectators into the rest of a small cell, which can cost more than on a wide face at this coverage. Only a metal atom that is added, bare or in a complex, may bond to spectators, and not if one of its ligands is their like. Any other bond to one counts as another species, and so as another step. Whether such a layer would form, or last at a process's temperature, isn't tested here.", "the_layer_alone_in_rev-vdW-DF2": {"copies_by_their_bonds": {"P to 1 Rh": 3}}, "known_errors": ["Against 9 binding energies of H, O and small molecules on Ru, Rh and Ir, derived from measurements, the mean absolute error was 0.33 eV (29% of the mean size) in rev-vdW-DF2, 0.49 (43%) in r²SCAN+rVV10, 0.33 (29%) in optB88-vdW and 0.29 (25%) in RPBE. In rev-vdW-DF2, all of them were too strong. RPBE's error is mostly that of NH₃ and two alkanes, which it binds too weakly or not at all. In rev-vdW-DF2, 7 differences between them of over 0.2 eV (0.61 on average) were 25% off, and 100% had the right sign. So rev-vdW-DF2 missed our pass mark (0.2 eV and 25%, with differences under 50% off and 85% right in sign). Trends between faces are barely tested. No measured case had a halogen, a precursor or a large ligand, or was on Mo or a compound.", "In all 26 whole reactions that were checked against tabulated enthalpies (of metal halides, carbonyls and RuO₄), all four methods put the way from the gaseous precursor to the film too far uphill, by a mean 1.6 to 1.9 eV a molecule (47% to 57% of the mean size). Their spread doesn't show this error, and how it's shared among the steps is unknown.", "That check is of clean faces. Among spectators only two values were checked, water's binding among O on Ru and CO's barrier to burning among O on Rh (with 0.44 of a layer, against the measured 0.5), and the mean absolute error was 0.18 eV (20% of the mean size) in rev-vdW-DF2, 0.33 (37%) in r²SCAN+rVV10, 0.18 (21%) in optB88-vdW and 0.27 (30%) in RPBE. These are too few for a pass.", "A lower arrangement may exist. A fragment that is no step's reactant has seldom had such a start.", "Of 161 random states and tops on covered faces, a search twice as long from another seed found one lower by over 0.1 eV for 29 (18%), by 1.12 eV at most, and only a higher one for 25. It found one for 1 of the 2 that had none.", "In 14 random cases with no spin in the narrower cells, VASP's r²SCAN+rVV10 gave the saddles' heights over their two ends within 0.008 eV of this program's on average (1.0% of their mean size), and 0.04 eV at worst."], "search": "The learned potential PET-MAD relaxed 72 starts, and then 48 changes to the lowest. One more had DFT's state on the clean face, held while the spectators settled. Some were set aside, as a spectator broke up (18 starts); it broke up (10 starts). Another learned potential relaxed the lowest again. DFT relaxed 3 of the proposed structures.", "reaction": "Al(solid) + CH4(g) → AlH(CH3)*", "its_energy_eV": {"covered": {"rev-vdW-DF2": -1.3, "r²SCAN+rVV10": -1.55, "optB88-vdW": -1.35, "RPBE": -0.62, "range": "0.93 eV, 77% of their mean size (0.25 eV without RPBE)", "signs": "agree"}, "clean": {"rev-vdW-DF2": -1.36, "r²SCAN+rVV10": -1.55, "optB88-vdW": -1.4, "RPBE": -0.94}}, "rise_from_the_clean_face_eV": {"rev-vdW-DF2": 0.06, "r²SCAN+rVV10": 0.01, "optB88-vdW": 0.04, "RPBE": 0.33, "range": "0.32 eV, 291% of their mean size (0.05 eV without RPBE)", "signs": "too near zero to tell"}, "in_rev-vdW-DF2": {"bonded": "Al to 2 Al and 2 Rh; H to 1 Rh", "bonded_on_the_clean_face": "Al to 2 Al and 2 Rh; H to 1 Rh", "bonds_to_the_slab_Å": {"Al1–Rh(s)": [2.44, 2.5], "Al1–Al(s)": [2.96, 2.96], "H6–Rh(s)": [1.65]}, "own_bonds_Å": {"Al1–C2": 1.95, "C2–H3": 1.1, "C2–H4": 1.1, "C2–H5": 1.1}, "bader_charge_e": 0.97, "bader_charges_e": {"Al1": 1.91, "C2": -0.73, "H3": 0.02, "H4": 0.02, "H5": 0.02, "H6": -0.28}, "work_function_eV": {"the_layer_alone": 5.28, "with_it": 4.96}, "wavenumbers_cm-1": "95 101 122 158 182 217 244 544 645 647 663 1177 1392 1393 1737 2938 3016 3026", "to_the_nearest_spectators_Å": ["Al1–F(l) 3.13", "Al1–F(l) 3.13", "Al1–P(l) 4.30"], "structure_Å": "Al1 0.00 0.00 1.87; C2 -0.10 -0.14 3.81; H3 0.43 0.68 4.32; H4 -1.16 -0.12 4.13; H5 0.33 -1.09 4.15; H6 1.17 1.64 1.55; Al(s) -1.73 1.28 -0.15; Al(s) 1.79 -1.20 -0.15; Rh(s) -0.77 -1.09 -0.16; Rh(s) 0.93 1.31 -0.04; F(l) -1.70 2.43 2.87; F(l) 2.86 -0.79 2.87; P(l) -2.47 -3.50 2.17"}, "notes_on_the_results": {"doubts": ["AlH(CH3)* on the clean face is 0.62 eV higher in rev-vdW-DF2 in the lowest pose found with no bond past the usual limit."]}, "run_times": ["a search for a fragment's layers with the learned potential PET-MAD (96 atoms): 1,509 s on 16 vCPUs (AMD EPYC).", "anneals by molecular dynamics, and relaxations with a learned potential, and not DFT (76 atoms): 101 s on one shared H100.", "relaxations with a learned potential, and not DFT, 2 runs (76 to 82 atoms): 1 to 2 s each on one shared H100.", "rev-vdW-DF2 relaxation of a slab in our DFT code, 8 runs (76 to 82 atoms): 42 to 420 s each on 16 vCPUs (AMD EPYC, Intel Xeon).", "rev-vdW-DF2 single point on a slab in our DFT code, with a search for lower electronic states, 4 runs (76 to 82 atoms): 16 to 475 s each on 16 vCPUs (AMD EPYC, Intel Xeon).", "a search for a fragment's poses with the learned potential PET-MAD (70 atoms): 108 s on 16 vCPUs (AMD EPYC).", "a search for a fragment's poses among spectators with the learned potential PET-MAD (82 atoms): 591 s on 16 vCPUs (Intel Xeon).", "a search for spectators' places around a held fragment with the learned potential PET-MAD (82 atoms): 82 s on 16 vCPUs (AMD EPYC).", "r²SCAN+rVV10 single point on a slab in our DFT code, with a search for lower electronic states, 2 runs (76 to 82 atoms): 108 to 276 s each on 16 vCPUs (AMD EPYC, Intel Xeon).", "optB88-vdW single point on a slab in our DFT code, with a search for lower electronic states, 2 runs (76 to 82 atoms): 33 to 40 s each on 16 vCPUs (AMD EPYC).", "RPBE single point on a slab in our DFT code, with a search for lower electronic states, 2 runs (76 to 82 atoms): 22 to 24 s each on 16 vCPUs (AMD EPYC).", "rev-vdW-DF2 force constants of an adsorbate by finite differences in our DFT code (82 atoms): 935 s on 16 vCPUs (Intel Xeon)."]}